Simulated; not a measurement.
{"formula": "Hf3Pd2Ga4", "space_group": "C2/m", "property": "optical response and colour of a metal", "method": {"name": "r²SCAN", "program": "dft", "known_error": "In our tests on 21 metals, its reflectance near 633 nm missed the measured one by 4 percentage points in the median, but by 19 to 28 in copper, TiN and AuAl₂, and in an earlier test by 38 in VN."}, "notes": ["The spectrum is that of independent particles, without local fields or spin–orbit coupling. The free electrons' damping isn't calculated, but taken as 0.1 eV. The transitions between bands are smeared by 0.1 eV, and their lifetimes, which would smooth peaks and dips, are left out.", "A reflectance is a flat surface's at normal incidence, and the colour is that of its mirror reflection in daylight. They and ε are means over polarisations. The film is free-standing and has that mean ε, and the sunlight is AM1.5G. The sphere is far smaller than the wavelength, and a value for a range is a mean over photon energy.", "The lowest plasmon is taken as the first energy at which ε₁ rises through zero with an ε₂ under 2, or under 5 if that zero is sharp. The strongest peak of energy loss can lie far higher. Over 8 eV ε₁ often grazes zero, so the plasmon can be many eV wide, and another zero could have counted. Its energy hasn't been tested against measurement."], "structure": {"cell": {"a": 9.691, "b": 4.388, "c": 8.251, "beta": 119.43}, "sites": [["Hf", "2a", 0, 0, 0], ["Hf", "4i", 0.3388, 0, 0.3257], ["Pd", "4i", 0.3885, 0, 0.7236], ["Ga", "4i", 0.0808, 0, 0.4121], ["Ga", "4i", 0.2969, 0, 0.9619]], "relaxed_in": "r²SCAN", "starting_structure": "a calculated one from the Alexandria database"}, "values": {"unscreened_plasma_energy_of_free_electrons_eV": 3.34, "least_unscreened_plasma_energy_over_polarisations_eV": 2.8, "polarisation_of_plasmon_and_onset": "in the direction in which the crystal conducts best", "lowest_plasmon_eV": 15.97, "interband_onset_eV": null, "reflectance_percent": {"450 nm": 46, "550 nm": 49, "633 nm": 51, "650 nm": 52}, "permittivity_at_633_nm": {"ε1": 1.7, "ε2": 17}, "interband_ε2": {"0.5 eV": 64, "0.75 eV": 47, "1 eV": 34, "1.25 eV": 24, "1.5 eV": 23, "2 eV": 17, "3 eV": 14, "5 eV": 11}, "colour_CIELAB": {"L*": 75, "a*": 1, "b*": 3, "C*": 3}, "sunlight_absorbed_by_an_opaque_piece_percent": 45, "daylight_through_a_10_nm_film_percent": 27, "width_of_hyperbolic_range_eV": 0.0, "absorption_of_a_small_sphere_in_water_um2_per_um3": {"400 to 700 nm": 14, "700 to 1350 nm": 5.1}, "mean_interband_ε2_from_800_to_2500_nm": 36}, "ground_state": {"method": "r²SCAN", "program": "dft", "energy_above_hull_meV_per_atom": 44, "magnetic_order": "none"}, "notes_on_the_results": {"notes": ["The free electrons' plasma energy is 3.34 eV (4.1 at 41° from a, 2.9 at 11° from c and 2.8 along b). The plasmon is given for light polarised in the direction in which the crystal conducts best. That polarisation's ε₁ first rises through zero at 3.55 eV, but with an ε₂ of 11 that is too damped to count as a plasmon. The lowest zero that is sharp, or has little loss, is the plasmon at 15.97 eV.", "For light polarised in the direction in which the crystal conducts best, the ε₂ of the transitions between bands is already over 1 at 0.3 eV, the lowest energy that is looked at, so no onset is given. A clear window, in which it stays under 1 just above the plasmon, is looked for only where the plasmon lies under 5 eV.", "At 633 nm, by axis, ε is −6.7 + 18i at 46° from a, 4.0 + 18i along b and 7.7 + 16i at 16° from c. Depending on the polarisation, the reflectance runs from 45 to 60%, a contrast of 15 points.", "The absorption of a small sphere of it in water has no strong, clear peak between 0.5 and 5 eV, but rises to 45 μm² per μm³ by 5 eV. The sphere's plasmon needs ε₁ near −3.5 and a small ε₂.", "From 0.73 eV to 3.54 eV, ε₁ is negative for one polarisation and positive for another, and that is the widest of several such stretches. But to count as hyperbolic it has to be larger in size than ε₂ in both, and no such range is 0.05 eV wide. Within that stretch it comes nearest at 1.36 eV, where ε is −14 + 28i at 49° from a and 11 + 22i at 20° from c."]}, "run_times": {"this_property": ["r²SCAN single point with independent-particle optics (9 atoms, 400 k-points, 200-point k-mesh for the optics, 156 bands, k·p interpolation between the k-points): 3.2 min on 4 vCPUs (AMD EPYC)."]}}